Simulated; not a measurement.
{"formula": "Tl2CaCdCl6", "space_group": "P4mm", "property": "relaxed structure and formation energy", "method": {"name": "r²SCAN+rVV10", "program": "our DFT code"}, "notes": ["A learned potential took the relaxation's first steps, and DFT finished it. No distortion of lower symmetry was looked for, except any that an order of spins or orbitals brings, so the crystal may be unstable against one.", "The values with spin–orbit coupling rest on a further run, with no atom moved. All the others leave it out. In our tests on six compounds, our DFT code and VASP differed by 0.01 eV per atom on average in the coupling's effect on the formation energy.", "The hull is built from a list of measured and predicted phases of these elements, in the same method. Most of those were relaxed by a learned potential and then loosely by DFT, which in a few left the potential's cell as it was.", "Without spin–orbit coupling, which lowers free atoms of Tl, Pb, Bi and Po, the cohesive energy is too high.", "A label such as Cl1 counts that element's sites, in the structure's order.", "The formation energy is relative to hcp Tl, fcc Ca, hcp Cd and Cl₂ molecules.", "Our list of phases has no other structure of this formula, so none was compared.", "Without spin–orbit coupling, the gap in r²SCAN+rVV10 of a halide of Tl or Pb is typically about 10% too narrow.", "With spin–orbit coupling a gap in r²SCAN+rVV10 is usually too narrow, so it needn't be nearer the real one than the gap without."], "values": {"formation_energy_eV_per_atom": -1.732, "energy_above_hull_meV_per_atom": 54, "cohesive_energy_eV_per_atom": 3.34, "band_gap_eV": 4.5, "gap_is_direct": true, "least_direct_gap_eV": 4.5, "density_g_per_cm3": 4.47, "volume_Å3_per_atom": 28.78, "magnetic_order": "none", "formation_energy_with_spin_orbit_eV_per_atom": -1.692, "band_gap_with_spin_orbit_eV": 4.17, "least_direct_gap_with_spin_orbit_eV": 4.17, "dimensions_of_bonding": 3, "is_polar": true, "nearest_neighbours_Å": {"Cd–Cl": 2.57, "Ca–Cl": 2.61, "Tl–Cl": 3.33}, "neighbours": {"Tl": "8 Cl (4 at 3.33, 2 at 3.71 and 2 at 3.72 Å) [4 more Cl at 4.14 Å]", "Ca": "6 Cl (1 at 2.61, 4 at 2.66 and 1 at 2.67 Å) [CaCl₆ octahedron, angles 86 to 94°]", "Cd": "6 Cl (5 at 2.57 and 1 at 2.71 Å) [CdCl₆ octahedron, angles 86 to 94°]", "Cl1": "2 Ca at 2.61 and 2.67 Å (180° apart) and 4 Tl at 3.71 Å", "Cl2": "2 Cd at 2.57 and 2.71 Å (180° apart) and 4 Tl at 3.72 Å", "Cl3": "1 Cd at 2.57 Å, 1 Ca at 2.66 Å and 2 Tl at 3.33 Å"}, "lowest_mixture_of_other_formulas": [{"formula": "TlCaCl3", "space_group": "Cmcm", "share_of_atoms": 0.5, "formation_energy_eV_per_atom": -2.191, "structure_is_from": "the Materials Project"}, {"formula": "TlCdCl3", "space_group": "Pnma", "share_of_atoms": 0.5, "formation_energy_eV_per_atom": -1.38, "structure_is_from": "the Materials Project"}], "energy_above_that_mixture_meV_per_atom": 54}, "structure": {"cell": {"a": 7.385, "c": 5.277}, "sites": [["Tl", "2c", 0.5, 0, 0], ["Ca", "1a", 0, 0, 0.4279], ["Cd", "1b", 0.5, 0.5, 0.4274], ["Cl", "1a", 0, 0, 0.9228], ["Cl", "1b", 0.5, 0.5, 0.9141], ["Cl", "4d", 0.2542, 0.2542, 0.3914]], "relaxed_in": "r²SCAN+rVV10", "before_relaxation": {"source": "a calculated one from the Alexandria database", "space_group": "P4mm", "cell": {"a": 7.543, "c": 5.395}, "sites": [["Tl", "2c", 0.5, 0, 0], ["Ca", "1a", 0, 0, 0.4041], ["Cd", "1b", 0.5, 0.5, 0.4113], ["Cl", "1a", 0, 0, 0.898], ["Cl", "1b", 0.5, 0.5, 0.8912], ["Cl", "4d", 0.2541, 0.2541, 0.3658]]}}, "notes_on_the_results": {"notes": ["Through its 8 Cl, Tl shares faces with 4 Tl, 2 Ca and 2 Cd, and corners with 4 Tl, 2 Ca and 2 Cd. Through its 6 Cl, Ca shares faces with 4 Tl, and corners with 4 Tl, 2 Ca (Ca–Cl–Ca 180°) and 4 Cd. Through its 6 Cl, Cd shares faces with 4 Tl, and corners with 4 Tl, 4 Ca and 2 Cd (Cd–Cl–Cd 180°).", "No moments survive from a start with parallel spins.", "The band gap is direct, at Z."], "on_the_method": {"known_error": "On compounds with a large volume per atom in our tests, it missed measured formation enthalpies by 0.06 eV per atom and volumes by 1.7% on average. Its competing phases and elements may have used any of our builds. Put on one zero, their energies agreed within 0.13 meV per atom in nine of ten, but about one magnetic run in fifty ended in another state."}}, "run_times": {"relaxation_and_ground_state": ["The learned potential PET-MAD, first guess at the structure, which DFT may not use (10 atoms): 9 s on 4 vCPUs (AMD EPYC).", "Our DFT code, r²SCAN+rVV10 single point, 2 runs (10 atoms): 5 s (24 k-points) and 7 s (45 k-points, spin-polarised) on 4 vCPUs (AMD EPYC).", "Our DFT code, r²SCAN+rVV10 relaxation (10 atoms, 45 k-points, 5 steps): 24 s on 4 vCPUs (Intel Xeon).", "Our DFT code, r²SCAN+rVV10 relaxation (10 atoms, 175 k-points, 2 steps): 9 s on 16 vCPUs (Intel Xeon).", "Our DFT code, r²SCAN+rVV10 single point with band energies, 3 runs (10 atoms, 45 k-points): from 8 s (bands at 10 k-points) to 28 s (bands at 44 k-points) on 4 vCPUs, summing to 59 s.", "Our DFT code, r²SCAN+rVV10+SOC single point with band energies, 2 runs (10 atoms, 24 k-points): 9 s (bands at 8 k-points) and 15 s (with a search for the band edges over many further k-points) on 16 vCPUs (Intel Xeon).", "Together these used 16 vCPU-minutes."]}}